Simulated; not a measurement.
{"formula": "La2PdN", "space_group": "Cmcm", "property": "Bader charges", "method": {"name": "r²SCAN, with Bader's analysis of the density", "program": "our DFT code", "known_error": "In our tests on over 100 crystals, our DFT code's and VASP's mean charges of an element differed by 0.01 e in the median, and by about 0.3 e at most, in perchlorates, where our DFT code's match a calculation with all the electrons."}, "notes": ["Sites are numbered by element in the order of the structure's list, and are given only where an element's atoms differ by 0.05 e or more.", "A Bader charge is not an oxidation state: in a salt it's usually smaller, and in an alloy it also counts how the atoms share the space.", "Our own script averages the atoms' charges, and gives any maximum of the density on a bond between two like atoms of a non-metal or metalloid to those atoms.", "Electrons between the atoms, as in an electride, count as an atom's unless the density has a maximum there."], "structure": {"cell": {"a": 3.913, "b": 22.632, "c": 3.962}, "sites": [["La", "4c", 0, 0.0842, 0.25], ["La", "4c", 0, 0.3019, 0.25], ["Pd", "4c", 0, 0.4573, 0.25], ["N", "4c", 0, 0.1946, 0.25]], "relaxed_in": "r²SCAN", "starting_structure": "a calculated one from the Alexandria database"}, "values": {"mean_charges_e": {"La": 1.5, "Pd": -1.18, "N": -1.82}, "charges_of_unlike_sites_e": {"La1": 1.39, "La2": 1.61}, "mean_basin_volumes_Å3": {"La": 22.4, "Pd": 25.3, "N": 17.7}}, "ground_state": {"method": "r²SCAN", "program": "our DFT code", "energy_above_hull_meV_per_atom": 56, "magnetic_order": "none"}, "run_times": {"this_property": ["Our DFT code, r²SCAN single point with Bader charges (8 atoms, 560 k-points): 24 s on 4 vCPUs (AMD EPYC)."]}}